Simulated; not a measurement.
{"formula": "Hf2FeIr", "space_group": "Fm-3m", "property": "relaxed structure and formation energy", "method": {"name": "r²SCAN", "program": "our DFT code", "known_error": "On magnetic metals in our tests, it missed measured formation enthalpies by 0.08 eV per atom and volumes by 2% on average. Its competing phases and elements may have used any of our builds. Put on one zero, their energies agreed within 0.13 meV per atom in nine of ten, but about one magnetic run in fifty ended in another state."}, "notes": ["A learned potential took the relaxation's first steps, and DFT finished it. No distortion of lower symmetry was looked for, except any that an order of spins or orbitals brings, so the crystal may be unstable against one.", "The values with spin–orbit coupling rest on a further run, with no atom moved and the spins started along c. All the others leave it out. In our tests on six compounds, our DFT code and VASP differed by 0.01 eV per atom on average in the coupling's effect on the formation energy.", "The hull is built from a list of measured and predicted phases of these elements, in the same method. Most of those were relaxed by a learned potential and then loosely by DFT, which in a few left the potential's cell as it was.", "In our tests the cohesive energies of 22 transition metals missed by 0.4 eV per atom on average, and a compound carries its elements' errors in proportion.", "The states at the Fermi level are averaged over about 0.1 eV.", "The formation energy is relative to hcp Hf, ferromagnetic bcc Fe and fcc Ir.", "Our list of phases has no other structure of this formula, so none was compared.", "The relaxed crystal is itself among the listed phases, one from the Materials Project.", "r²SCAN puts the magnetic metals Cr, Fe and Co too low in energy beside many of their compounds, so one that has been made can seem unstable, most of all where that element is among its competing phases. In our tests, the formation energies of CoSb, Co₂P, Zr₂Co, HfCo₂, FeGe, FeSi and Cr₃Si lay about 0.1 to 0.2 eV per atom above measured ones, but those of Pt's alloys with Cr or Fe (CrPt₃, FePt, FePt₃ and Fe₃Pt) lay about as far below.", "r²SCAN can give a metal moments that are too large, or that the real one lacks, and can choose the wrong order."], "structure": {"cell": {"a": 6.441}, "sites": [["Hf", "8c", 0.25, 0.25, 0.25], ["Fe", "4a", 0, 0, 0], ["Ir", "4b", 0.5, 0.5, 0.5]], "relaxed_in": "r²SCAN", "before_relaxation": {"source": "a calculated one from the Materials Project", "space_group": "Fm-3m", "cell": {"a": 6.428}, "sites": [["Hf", "8c", 0.25, 0.25, 0.25], ["Fe", "4a", 0, 0, 0], ["Ir", "4b", 0.5, 0.5, 0.5]]}}, "values": {"formation_energy_eV_per_atom": -0.648, "energy_above_hull_meV_per_atom": 16, "cohesive_energy_eV_per_atom": 6.78, "band_gap_eV": 0.0, "states_at_fermi_level_per_eV_per_atom": 0.36, "unenhanced_sommerfeld_coefficient_mJ_per_K2_per_mol_of_atoms": 0.84, "density_g_per_cm3": 15.04, "volume_Å3_per_atom": 16.7, "magnetic_order": "ferromagnetic", "kind_of_order_is_decided_in_this_method": true, "net_moment_μB_per_formula_unit": 1.02, "formation_energy_with_spin_orbit_eV_per_atom": -0.663, "band_gap_with_spin_orbit_eV": 0.0, "states_at_fermi_level_with_spin_orbit_per_eV_per_atom": 0.35, "dimensions_of_bonding": 3, "is_polar": false, "nearest_neighbours_Å": {"Hf–Fe": 2.79, "Hf–Ir": 2.79}, "neighbours": {"Hf": "4 Ir at 2.79 Å, 4 Fe at 2.79 Å and 6 Hf at 3.22 Å", "Fe": "8 Hf at 2.79 Å and 6 Ir at 3.22 Å", "Ir": "8 Hf at 2.79 Å and 6 Fe at 3.22 Å"}, "lowest_mixture_of_other_formulas": [{"formula": "HfFe2", "space_group": "Fd-3m", "share_of_atoms": 0.375, "formation_energy_eV_per_atom": -0.256, "structure_is_from": "the Materials Project"}, {"formula": "Hf2Ir", "space_group": "Pnma", "share_of_atoms": 0.375, "formation_energy_eV_per_atom": -0.812, "structure_is_from": "OQMD"}, {"formula": "HfIr", "space_group": "Cmcm", "share_of_atoms": 0.25, "formation_energy_eV_per_atom": -1.053, "structure_is_by_analogy": true}], "energy_above_that_mixture_meV_per_atom": 16}, "run_times": {"relaxation_and_ground_state": ["The learned potential PET-OMat, first guess at the structure, which DFT may not use (4 atoms): 9 s on 4 vCPUs (Intel Xeon).", "Our DFT code, r²SCAN single point, 10 runs: from 5 s (4 atoms, 8×8×8 k-mesh, light settings) to 41 s (16 atoms, 128 k-points, spin-polarised, light settings) on 4 vCPUs, summing to 2.9 min.", "Our DFT code, r²SCAN single point (8 atoms, 1,728 k-points, spin-polarised): 27 s on 16 vCPUs (AMD EPYC).", "Our DFT code, r²SCAN relaxation (4 atoms, 8×8×8 k-mesh, spin-polarised, 4 steps): 18 s on 4 vCPUs (Intel Xeon).", "Our DFT code, r²SCAN relaxation, 3 runs (spin-polarised, 4 steps): from 16 s (4 atoms, 15×15×15 k-mesh) to 41 s (8 atoms, 1,728 k-points) on 16 vCPUs (AMD EPYC), summing to 73 s.", "Our DFT code, r²SCAN single point (4 atoms, 8×8×8 k-mesh, spin-polarised, light settings): 10 s on 4 vCPUs (AMD EPYC).", "Our DFT code, r²SCAN single point with band energies (4 atoms, 3,456 k-points, bands at 132 k-points, spin-polarised): 34 s on 4 vCPUs (AMD EPYC).", "Our DFT code, r²SCAN single point with density of states (4 atoms, 13×13×13 k-mesh, spin-polarised): 16 s on 4 vCPUs (AMD EPYC).", "Our DFT code, r²SCAN+SOC single point with density of states (4 atoms, 13×13×13 k-mesh): 24 s on 16 vCPUs (AMD EPYC).", "Together these used 51 vCPU-minutes."]}}